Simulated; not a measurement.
{"formula": "ZrTiPt", "space_group": "Amm2", "property": "relaxed structure and formation energy", "method": {"name": "r²SCAN", "program": "dft", "known_error": "On alloys and other crystals with few anions or none in our tests, it missed measured formation enthalpies by 0.05 eV per atom and volumes by 1.5% on average. Its competing phases and elements may have used any of our builds. Put on one zero, their energies agreed within 0.13 meV per atom in nine of ten, but about one magnetic run in fifty ended in another state."}, "notes": ["A learned potential took the relaxation's first steps, and DFT finished it. No distortion of lower symmetry was looked for, except any that an order of spins or orbitals brings, so the crystal may be unstable against one.", "The values with spin–orbit coupling rest on a further run, with no atom moved and the spins started along c. All the others leave it out.", "The hull is built from a list of measured and predicted phases of these elements, in the same method. Most of those were relaxed by a learned potential and then loosely by DFT, which in a few left the potential's cell as it was.", "In our tests the cohesive energies of 22 transition metals missed by 0.4 eV per atom on average, and a compound carries its elements' errors in proportion.", "The states at the Fermi level are averaged over about 0.1 eV.", "A label such as Zr1 counts that element's sites, in the structure's order.", "The formation energy is relative to ω-Zr (lower in r²SCAN than its usual form), ω-Ti (lower in r²SCAN than its usual form) and fcc Pt.", "Our list of phases has no other structure of this formula, so none was compared.", "The relaxed crystal is itself among the listed phases, one from the Materials Project."], "caution": "Some of these results are doubtful; see the notes after them.", "structure": {"cell": {"a": 8.66, "b": 5.443, "c": 9.191}, "sites": [["Zr", "4c", 0.2001, 0, 0], ["Zr", "4c", 0.3129, 0, 0.3339], ["Ti", "2a", 0, 0, 0.4876], ["Ti", "2b", 0.5, 0, 0.8052], ["Ti", "4d", 0, 0.2451, 0.2493], ["Pt", "4c", 0.2402, 0, 0.6625], ["Pt", "4e", 0.5, 0.2449, 0.0524]], "relaxed_in": "r²SCAN", "before_relaxation": {"source": "a calculated one from the Alexandria database", "space_group": "Amm2", "cell": {"a": 8.703, "b": 5.454, "c": 9.206}, "sites": [["Zr", "4c", 0.1966, 0, 0], ["Zr", "4c", 0.3136, 0, 0.3341], ["Ti", "2a", 0, 0, 0.4888], ["Ti", "2b", 0.5, 0, 0.8096], ["Ti", "4d", 0, 0.245, 0.25], ["Pt", "4c", 0.241, 0, 0.664], ["Pt", "4e", 0.5, 0.2445, 0.0559]]}}, "values": {"formation_energy_eV_per_atom": -0.757, "energy_above_hull_meV_per_atom": 112, "cohesive_energy_eV_per_atom": 6.11, "band_gap_eV": 0.0, "states_at_fermi_level_per_eV_per_atom": 0.91, "unenhanced_sommerfeld_coefficient_mJ_per_K2_per_mol_of_atoms": 2.15, "density_g_per_cm3": 10.25, "volume_Å3_per_atom": 18.05, "magnetic_order": "antiferromagnetic", "kind_of_order_is_decided_in_this_method": false, "net_moment_μB_per_formula_unit": 0.0, "formation_energy_with_spin_orbit_eV_per_atom": -0.758, "band_gap_with_spin_orbit_eV": 0.0, "states_at_fermi_level_with_spin_orbit_per_eV_per_atom": 0.89, "dimensions_of_bonding": 3, "is_polar": true, "nearest_neighbours_Å": {"Ti–Ti": 2.56, "Ti–Pt": 2.6, "Zr–Pt": 2.93}, "neighbours": {"Zr1": "5 Pt (2 at 2.96 and 3 at 3.12 Å), 7 Ti at 3.15 to 3.23 Å and 4 Zr (1 at 3.22, 2 at 3.27 and 1 at 3.47 Å)", "Zr2": "7 Pt at 2.93 to 3.33 Å, 5 Ti (1 at 3.06, 2 at 3.12 and 2 at 3.18 Å) and 4 Zr (1 at 3.22, 1 at 3.24 and 2 at 3.27 Å)", "Ti1": "4 Ti (2 at 2.56 and 2 at 2.78 Å), 2 Pt at 2.63 Å and 6 Zr (2 at 3.06 and 4 at 3.23 Å) [icosahedron]", "Ti2": "6 Pt (2 at 2.60, 2 at 2.63 and 2 at 2.71 Å) and 6 Zr (2 at 3.15 and 4 at 3.18 Å) [icosahedron]", "Ti3": "4 Ti at 2.56 to 2.78 Å, 2 Pt at 2.62 Å and 6 Zr (2 at 3.12, 2 at 3.17 and 2 at 3.20 Å) [icosahedron]", "Pt1": "4 Ti (1 at 2.60, 2 at 2.62 and 1 at 2.63 Å), 2 Pt at 2.83 Å and 6 Zr (1 at 3.09, 3 at 3.12 and 2 at 3.21 Å) [icosahedron]", "Pt2": "2 Ti at 2.63 and 2.71 Å, 4 Pt (1 at 2.67, 1 at 2.78 and 2 at 2.83 Å) and 6 Zr (2 at 2.93, 2 at 2.96 and 2 at 3.33 Å) [icosahedron]"}, "lowest_mixture_of_other_formulas": [{"formula": "Zr3Ti2Pt3", "space_group": "P6_3/mcm", "share_of_atoms": 0.762, "formation_energy_eV_per_atom": -0.966, "structure_is_by_analogy": true}, {"formula": "Ti3Pt", "space_group": "Pm-3n", "share_of_atoms": 0.191, "formation_energy_eV_per_atom": -0.694, "structure_is_from": "the Materials Project"}, {"formula": "Zr", "share_of_atoms": 0.048}], "energy_above_that_mixture_meV_per_atom": 112}, "notes_on_the_results": {"notes": ["The magnetic order is undecided, since the lowest states are too close to rank with confidence. DFT often gives a metal weak moments that the real one lacks, so this one's may not be real."]}, "run_times": {"relaxation_and_ground_state": ["The learned potential PET-MAD, first guess at the structure, which DFT may not use (12 atoms): 17 s on 4 vCPUs (AMD EPYC).", "r²SCAN single point, 4 runs (12 atoms): from 28 s (180 k-points, light settings) to 72 s (180 k-points, spin-polarised, light settings) on 4 vCPUs (Intel Xeon), summing to 3.7 min.", "r²SCAN single point, 9 runs (spin-polarised): from 18 s (12 atoms, 192 k-points, light settings) to 2.6 min (24 atoms, 243 k-points) on 16 vCPUs, summing to 10 min.", "r²SCAN relaxation (12 atoms, 180 k-points, spin-polarised, 6 steps): 84 s on 16 vCPUs (Intel Xeon).", "r²SCAN single point, 3 runs (24 atoms, spin-polarised, light settings): from 2.8 min (90 k-points) to 6.5 min (96 k-points) on 16 vCPUs (Intel Xeon), summing to 13 min.", "r²SCAN single point with band energies (24 atoms, 243 k-points, bands at 111 k-points, spin-polarised): 5.3 min on 16 vCPUs (Intel Xeon).", "r²SCAN single point with density of states (24 atoms, 60 k-points, 480-point k-mesh for the density of states, spin-polarised): 2.2 min on 16 vCPUs (Intel Xeon).", "r²SCAN+SOC single point with density of states (24 atoms, 60 k-points, 480-point k-mesh for the density of states): 5.4 min on 16 vCPUs (Intel Xeon).", "Together these used 10 vCPU-hours."]}}